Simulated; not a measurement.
{"formula": "Fr2Mn3S4", "space_group": "Ibam", "property": "relaxed structure and formation energy", "method": {"name": "r²SCAN+rVV10", "program": "dft", "known_error": "On compounds with a large volume per atom in our tests, it missed measured formation enthalpies by 0.06 eV per atom and volumes by 1.7% on average."}, "notes": ["DFT took every step of the relaxation. No distortion of lower symmetry was looked for, except any that an order of spins or orbitals brings, so the crystal may be unstable against one.", "The values with spin–orbit coupling rest on a further run, with no atom moved and the spins started along c. All the others leave it out.", "The hull is built from a list of measured and predicted phases of these elements, in the same method. Most of those were relaxed by a learned potential and then loosely by DFT, which in a few left the potential's cell as it was.", "A label such as Mn1 counts that element's sites, in the structure's order.", "Nearly all the compounds of Fr from which the hull is built are copies of like elements' compounds, so a missing competing phase is likelier than usual.", "Francium has no stable isotope, so this crystal is radioactive.", "Without a U, the gap in r²SCAN+rVV10 of a compound with moments on an open d shell can be several times too narrow.", "r²SCAN+rVV10 can choose the wrong magnetic order, or give one to a crystal that really has none."], "structure": {"cell": {"a": 5.844, "b": 11.468, "c": 14.295}, "sites": [["Fr", "8j", 0.2356, 0.3792, 0], ["Mn", "4a", 0, 0, 0.25], ["Mn", "8g", 0, 0.2619, 0.25], ["S", "16k", 0.2264, 0.1329, 0.157]], "relaxed_in": "r²SCAN+rVV10", "before_relaxation": {"source": "a guess, made by putting other elements into another crystal's structure, with its cell estimated from like compounds, by learned potentials and a fit to DFT's volumes", "space_group": "Ibam", "cell": {"a": 6.131, "b": 11.704, "c": 14.283}, "sites": [["Fr", "8j", 0.2355, 0.3807, 0], ["Mn", "4a", 0, 0, 0.25], ["Mn", "8g", 0, 0.2755, 0.25], ["S", "16k", 0.2172, 0.1349, 0.1548]]}}, "values": {"formation_energy_eV_per_atom": -1.307, "energy_above_hull_meV_per_atom": 0, "band_gap_eV": 2.27, "gap_is_direct": false, "least_direct_gap_eV": 2.3, "density_g_per_cm3": 5.12, "volume_Å3_per_atom": 26.61, "magnetic_order": "antiferromagnetic", "kind_of_order_is_decided_in_this_method": true, "net_moment_μB_per_formula_unit": 0.0, "formation_energy_with_spin_orbit_eV_per_atom": -1.308, "band_gap_with_spin_orbit_eV": 2.27, "dimensions_of_bonding": 3, "is_polar": false, "nearest_neighbours_Å": {"Mn–S": 2.39, "Fr–S": 3.61}, "neighbours": {"Fr": "8 S at 3.61 to 3.73 Å [FrS₈ cube]", "Mn1": "4 S at 2.42 Å and 2 Mn at 3.00 Å [MnS₄ tetrahedron, angles 102 to 114°]", "Mn2": "4 S (2 at 2.39 and 2 at 2.40 Å) and 3 Mn (2 at 2.93 and 1 at 3.00 Å) [MnS₄ tetrahedron, angles 103 to 120°]", "S": "3 Mn (1 at 2.39, 1 at 2.40 and 1 at 2.42 Å) and 4 Fr at 3.61 to 3.73 Å"}, "shortest_distances_of_other_pairs_Å": {"Fr–Fr": 3.91}, "lowest_mixture_of_other_formulas": [{"formula": "Fr2MnS2", "space_group": "Ibam", "share_of_atoms": 0.556, "formation_energy_eV_per_atom": -1.304, "structure_is_by_analogy": true}, {"formula": "MnS", "space_group": "F-43m", "share_of_atoms": 0.444, "formation_energy_eV_per_atom": -1.103, "structure_is_from": "the Materials Project"}], "energy_above_that_mixture_meV_per_atom": -92}, "notes_on_the_results": {"notes": ["Through its 4 S, Mn1 shares edges with 2 Mn, and corners with 4 Mn (Mn–S–Mn 112°). Through its 4 S, Mn2 shares edges with 3 Mn, and corners with 2 Mn (Mn–S–Mn 112°). That count leaves out Fr.", "The formation energy is relative to bcc Fr (a calculated form, as the solid has never been made), antiferromagnetic δ-Mn (lower in r²SCAN+rVV10 than its usual form) and orthorhombic S₈.", "The MnS in the mixture lies 13 meV per atom below its usual form, which is in space group Fm-3m (COD 9008675).", "Another structure of this formula, one built by analogy with a form of K₂Mn₃S₄, in space group P2/c, lies 2 meV per atom above the crystal, which counts as a tie, and has nearly the same volume.", "The relaxed crystal is itself among the listed phases, one built by analogy with a form of Cs₂Mn₃S₄.", "The band gap is indirect, from the zone-boundary point k = (0.5, 0, 0.5) to Γ. The least direct gap lies at Γ. Here k is in the reciprocal axes of the conventional cell."]}, "run_times": {"relaxation_and_ground_state": ["r²SCAN+rVV10 single point, 9 runs (18 atoms, 24 k-points, spin-polarised): from 75 s (light settings) to 2.2 min on 4 vCPUs (Intel Xeon), summing to 14 min.", "r²SCAN+rVV10 single point, 28 runs (spin-polarised): from 21 s (18 atoms, 24 k-points, light settings) to 2.0 min (36 atoms, 72 k-points, light settings) on 16 vCPUs (Intel Xeon), summing to 25 min.", "r²SCAN+rVV10 relaxation, 4 runs (18 atoms, 24 k-points, spin-polarised): from 2.8 min (5 steps) to 5.2 min (8 steps) on 16 vCPUs (Intel Xeon), summing to 15 min.", "r²SCAN+rVV10 single point with band energies, 3 runs (18 atoms, spin-polarised): from 47 s (24 k-points, bands at 9 k-points) to 3.6 min (80 k-points, bands at 19 k-points) on 16 vCPUs (Intel Xeon), summing to 7.3 min.", "r²SCAN+rVV10+SOC single point with band energies (18 atoms, 24 k-points, bands at 9 k-points): 9.6 min on 16 vCPUs (Intel Xeon).", "Together these used 16 vCPU-hours."]}}